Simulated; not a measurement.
{"formula": "Ca10O(PO4)6", "space_group": "P-6", "property": "Raman spectrum", "method": {"name": "harmonic modes at Γ, from force constants, Born charges and Raman tensors by perturbation theory in r²SCAN, with Placzek's formula for a powder's areas at 532 nm and 300 K, off resonance", "program": "The DFT code, with our own scripts for the modes, their symmetries and their areas", "known_error": "In our tests on 40 insulators, half of 110 measured Raman lines were met within 1.4%, and nine in ten within 7%; none of those crystals had an imaginary mode at Γ."}, "notes": ["Strongest means of largest area. Widths aren't calculated, and a narrow line may stand taller.", "A mode whose frequency is imaginary or zero has no Raman strength.", "Only a few kinds of bond are examined in naming a mode's motion, so it may also stretch others.", "An imaginary frequency means that in r²SCAN the crystal would distort along that vibration.", "Polar modes are given at their transverse frequencies, with only the Raman area that is scattered within about 15 cm⁻¹ of those. Their longitudinal and oblique waves scatter at other frequencies, and are left out of the lines, the total and the shares.", "A negative frequency is an imaginary one.", "Stability away from Γ wasn't calculated.", "The remaining notes are on the crystal's structure and ground state.", "The gap in r²SCAN is typically 20 to 30% too narrow, by our tests."], "caution": "Some of these results are doubtful; see the notes after them.", "structure": {"cell": {"a": 9.463, "c": 6.844}, "sites": [["Ca", "2g", 0, 0, 0.2443], ["Ca", "2h", "1/3", "2/3", 0.247], ["Ca", "3j", 0.4413, 0.103, 0], ["Ca", "3k", 0.3953, 0.3407, 0.5], ["P", "3j", 0.0794, 0.7143, 0], ["P", "3k", 0.0226, 0.3029, 0.5], ["O", "1e", "2/3", "1/3", 0], ["O", "3j", 0.0099, 0.83, 0], ["O", "3j", 0.1918, 0.4595, 0], ["O", "3k", 0.0906, 0.8836, 0.5], ["O", "3k", 0.1459, 0.4875, 0.5], ["O", "6l", 0.0242, 0.6049, 0.1831], ["O", "6l", 0.3405, 0.0911, 0.3213]], "relaxed_in": "r²SCAN", "starting_structure": "a calculated one from the Materials Project"}, "values": {"lines_allowed_by_symmetry": 64, "strongest_line_cm-1": null, "strongest_line_percent_of_area": null, "strongest_line_efficiency_1e-9_per_cm_per_sr": null, "total_efficiency_1e-9_per_cm_per_sr": null, "lines": [{"frequency_cm-1": -61, "symmetry": "E″", "area_percent_of_strongest": null, "kinetic_energy_and_motion": "O 73%, Ca 24%; turns PO₄ groups"}, {"frequency_cm-1": 92, "symmetry": "E′", "area_percent_of_strongest": null, "kinetic_energy_and_motion": "Ca 50%, O 44%"}, {"frequency_cm-1": 109, "symmetry": "A′", "area_percent_of_strongest": null, "kinetic_energy_and_motion": "O 53%, Ca 29%, P 19%; shifts PO₄ groups"}, {"frequency_cm-1": 109, "symmetry": "E′", "area_percent_of_strongest": null, "kinetic_energy_and_motion": "O 49%, Ca 46%"}, {"frequency_cm-1": 111, "symmetry": "E″", "area_percent_of_strongest": null, "kinetic_energy_and_motion": "O 52%, Ca 40%"}, {"frequency_cm-1": 128, "symmetry": "E″", "area_percent_of_strongest": null, "kinetic_energy_and_motion": "Ca 50%, O 36%"}, {"frequency_cm-1": 134, "symmetry": "E′", "area_percent_of_strongest": null, "kinetic_energy_and_motion": "Ca 43%, O 38%, P 19%"}, {"frequency_cm-1": 142, "symmetry": "A′", "area_percent_of_strongest": null, "kinetic_energy_and_motion": "Ca 60%, O 27%"}, {"frequency_cm-1": 144, "symmetry": "E″", "area_percent_of_strongest": null, "kinetic_energy_and_motion": "Ca 49%, O 32%, P 19%"}, {"frequency_cm-1": 157, "symmetry": "A′", "area_percent_of_strongest": null, "kinetic_energy_and_motion": "O 69%, P 27%; shifts PO₄ groups"}, {"frequency_cm-1": 164, "symmetry": "E′", "area_percent_of_strongest": null, "kinetic_energy_and_motion": "O 45%, Ca 40%"}, {"frequency_cm-1": 175, "symmetry": "E′", "area_percent_of_strongest": null, "kinetic_energy_and_motion": "Ca 47%, O 42%"}, {"frequency_cm-1": 178, "symmetry": "A′", "area_percent_of_strongest": null, "kinetic_energy_and_motion": "Ca 54%, O 44%"}, {"frequency_cm-1": 182, "symmetry": "E″", "area_percent_of_strongest": null, "kinetic_energy_and_motion": "Ca 57%, O 41%"}, {"frequency_cm-1": 193, "symmetry": "A′", "area_percent_of_strongest": null, "kinetic_energy_and_motion": "Ca 80%, O 16%"}, {"frequency_cm-1": 203, "symmetry": "E′", "area_percent_of_strongest": null, "kinetic_energy_and_motion": "O 49%, Ca 41%"}, {"frequency_cm-1": 204, "symmetry": "E″", "area_percent_of_strongest": null, "kinetic_energy_and_motion": "O 53%, Ca 45%"}, {"frequency_cm-1": 209, "symmetry": "A′", "area_percent_of_strongest": null, "kinetic_energy_and_motion": "O 59%, Ca 27%"}, {"frequency_cm-1": 220, "symmetry": "E′", "area_percent_of_strongest": null, "kinetic_energy_and_motion": "Ca 51%, O 43%"}, {"frequency_cm-1": 222, "symmetry": "A′", "area_percent_of_strongest": null, "kinetic_energy_and_motion": "O 71%, Ca 22%"}, {"frequency_cm-1": 223, "symmetry": "E″", "area_percent_of_strongest": null, "kinetic_energy_and_motion": "O 71%, Ca 22%"}, {"frequency_cm-1": 231, "symmetry": "A′", "area_percent_of_strongest": null, "kinetic_energy_and_motion": "O 57%, P 24%, Ca 19%; shifts PO₄ groups"}, {"frequency_cm-1": 238, "symmetry": "E″", "area_percent_of_strongest": null, "kinetic_energy_and_motion": "O 61%, Ca 34%"}, {"frequency_cm-1": 241, "symmetry": "E′", "area_percent_of_strongest": null, "kinetic_energy_and_motion": "Ca 56%, O 35%"}, {"frequency_cm-1": 243, "symmetry": "E′", "area_percent_of_strongest": null, "kinetic_energy_and_motion": "Ca 52%, O 37%"}, {"frequency_cm-1": 264, "symmetry": "A′", "area_percent_of_strongest": null, "kinetic_energy_and_motion": "O 57%, Ca 23%, P 21%; shifts PO₄ groups"}, {"frequency_cm-1": 271, "symmetry": "E′", "area_percent_of_strongest": null, "kinetic_energy_and_motion": "Ca 69%, O 24%"}, {"frequency_cm-1": 274, "symmetry": "E″", "area_percent_of_strongest": null, "kinetic_energy_and_motion": "O 60%, Ca 36%"}, {"frequency_cm-1": 287, "symmetry": "E′", "area_percent_of_strongest": null, "kinetic_energy_and_motion": "O 50%, Ca 41%"}, {"frequency_cm-1": 298, "symmetry": "A′", "area_percent_of_strongest": null, "kinetic_energy_and_motion": "Ca 82%, O 16%"}, {"frequency_cm-1": 306, "symmetry": "A′", "area_percent_of_strongest": null, "kinetic_energy_and_motion": "Ca 93%"}, {"frequency_cm-1": 310, "symmetry": "E″", "area_percent_of_strongest": null, "kinetic_energy_and_motion": "O 58%, Ca 37%"}, {"frequency_cm-1": 327, "symmetry": "A′", "area_percent_of_strongest": null, "kinetic_energy_and_motion": "Ca 93%"}, {"frequency_cm-1": 412, "symmetry": "E″", "area_percent_of_strongest": null, "kinetic_energy_and_motion": "O 99%; bends PO₄ groups"}, {"frequency_cm-1": 431, "symmetry": "E′", "area_percent_of_strongest": null, "kinetic_energy_and_motion": "O 98%; bends PO₄ groups"}, {"frequency_cm-1": 435, "symmetry": "E″", "area_percent_of_strongest": null, "kinetic_energy_and_motion": "O 98%; bends PO₄ groups"}, {"frequency_cm-1": 444, "symmetry": "A′", "area_percent_of_strongest": null, "kinetic_energy_and_motion": "O 96%; bends PO₄ groups"}, {"frequency_cm-1": 464, "symmetry": "E′", "area_percent_of_strongest": null, "kinetic_energy_and_motion": "O 96%; bends PO₄ groups"}, {"frequency_cm-1": 482, "symmetry": "A′", "area_percent_of_strongest": null, "kinetic_energy_and_motion": "O 97%; bends PO₄ groups"}, {"frequency_cm-1": 486, "symmetry": "E′", "area_percent_of_strongest": null, "kinetic_energy_and_motion": "O 83%"}, {"frequency_cm-1": 551, "symmetry": "E″", "area_percent_of_strongest": null, "kinetic_energy_and_motion": "O 75%, P 23%; bends PO₄ groups"}, {"frequency_cm-1": 564, "symmetry": "E′", "area_percent_of_strongest": null, "kinetic_energy_and_motion": "O 72%, P 27%; bends PO₄ groups"}, {"frequency_cm-1": 567, "symmetry": "A′", "area_percent_of_strongest": null, "kinetic_energy_and_motion": "O 71%, P 26%; bends PO₄ groups"}, {"frequency_cm-1": 569, "symmetry": "E′", "area_percent_of_strongest": null, "kinetic_energy_and_motion": "O 73%, P 24%; bends PO₄ groups"}, {"frequency_cm-1": 576, "symmetry": "A′", "area_percent_of_strongest": null, "kinetic_energy_and_motion": "O 74%, P 22%; bends PO₄ groups"}, {"frequency_cm-1": 582, "symmetry": "E″", "area_percent_of_strongest": null, "kinetic_energy_and_motion": "O 76%, P 22%; bends PO₄ groups"}, {"frequency_cm-1": 595, "symmetry": "E′", "area_percent_of_strongest": null, "kinetic_energy_and_motion": "O 76%, P 23%; bends PO₄ groups"}, {"frequency_cm-1": 603, "symmetry": "A′", "area_percent_of_strongest": null, "kinetic_energy_and_motion": "O 75%, P 24%; bends PO₄ groups"}, {"frequency_cm-1": 608, "symmetry": "A′", "area_percent_of_strongest": null, "kinetic_energy_and_motion": "O 79%, P 19%; bends PO₄ groups"}, {"frequency_cm-1": 614, "symmetry": "E′", "area_percent_of_strongest": null, "kinetic_energy_and_motion": "O 78%, P 20%; bends PO₄ groups"}, {"frequency_cm-1": 943, "symmetry": "A′", "area_percent_of_strongest": null, "kinetic_energy_and_motion": "O 96%; stretches P–O symmetrically"}, {"frequency_cm-1": 947, "symmetry": "E′", "area_percent_of_strongest": null, "kinetic_energy_and_motion": "O 97%; stretches P–O symmetrically"}, {"frequency_cm-1": 966, "symmetry": "A′", "area_percent_of_strongest": null, "kinetic_energy_and_motion": "O 99%; stretches P–O symmetrically"}, {"frequency_cm-1": 966, "symmetry": "E′", "area_percent_of_strongest": null, "kinetic_energy_and_motion": "O 99%; stretches P–O symmetrically"}, {"frequency_cm-1": 1002, "symmetry": "E′", "area_percent_of_strongest": null, "kinetic_energy_and_motion": "O 58%, P 42%; stretches P–O antisymmetrically"}, {"frequency_cm-1": 1028, "symmetry": "A′", "area_percent_of_strongest": null, "kinetic_energy_and_motion": "O 60%, P 40%; stretches P–O antisymmetrically"}, {"frequency_cm-1": 1036, "symmetry": "E″", "area_percent_of_strongest": null, "kinetic_energy_and_motion": "O 57%, P 42%; stretches P–O antisymmetrically"}, {"frequency_cm-1": 1040, "symmetry": "E′", "area_percent_of_strongest": null, "kinetic_energy_and_motion": "O 58%, P 41%; stretches P–O antisymmetrically"}, {"frequency_cm-1": 1043, "symmetry": "A′", "area_percent_of_strongest": null, "kinetic_energy_and_motion": "O 59%, P 41%; stretches P–O antisymmetrically"}, {"frequency_cm-1": 1049, "symmetry": "E″", "area_percent_of_strongest": null, "kinetic_energy_and_motion": "O 58%, P 42%; stretches P–O antisymmetrically"}, {"frequency_cm-1": 1060, "symmetry": "E′", "area_percent_of_strongest": null, "kinetic_energy_and_motion": "O 57%, P 43%; stretches P–O antisymmetrically"}, {"frequency_cm-1": 1082, "symmetry": "A′", "area_percent_of_strongest": null, "kinetic_energy_and_motion": "O 58%, P 42%; stretches P–O antisymmetrically"}, {"frequency_cm-1": 1085, "symmetry": "E′", "area_percent_of_strongest": null, "kinetic_energy_and_motion": "O 57%, P 43%; stretches P–O antisymmetrically"}, {"frequency_cm-1": 1137, "symmetry": "A′", "area_percent_of_strongest": null, "kinetic_energy_and_motion": "O 57%, P 43%; stretches P–O antisymmetrically"}], "optical_modes_by_where_symmetry_allows_them": {"Raman": "24A′ + 16E″", "infrared": "16A″", "Raman and infrared": "24E′"}, "mean_electronic_permittivity": 2.8}, "ground_state": {"method": "r²SCAN", "program": "dft", "energy_above_hull_meV_per_atom": 3, "magnetic_order": "none"}, "notes_on_the_results": {"notes": ["By the unsettled areas, the line of largest area above 50 cm⁻¹, at 966 cm⁻¹ and of symmetry A′, has an efficiency of 24.7 × 10⁻⁹ per cm and steradian, and 15% of the area of all the transverse lines above 50 cm⁻¹. Together, they have 165 × 10⁻⁹ per cm and steradian.", "The line at 943 cm⁻¹ is 96% as strong as the strongest, so a small error could make them change places.", "No strongest line or area counts as a value, since the structure is unstable as calculated.", "In the vibration at 966 cm⁻¹, with the largest move of an atom taken as 0.1 Å, the first-order changes of length include 0.00 to +0.11 Å for P–O (1.53 to 1.56 Å long, and changing most at 1.54) and −0.07 to 0.00 Å for Ca–O (2.16 to 2.52 Å long, and changing most at 2.29).", "For the three strongest lines by the unsettled areas, the sites with at least 15% of the kinetic energy are: O6 (46%), O3 (31%) and O2 (21%) in the A′ line at 966 cm⁻¹; O4 (42%), O7 (32%) and O5 (22%) in the A′ line at 943 cm⁻¹; Ca3 (41%) and Ca2 (40%) in the A′ line at 306 cm⁻¹. An element's sites are numbered in the structure's order.", "An imaginary mode, A″ at 23i cm⁻¹, isn't Raman-active, and so isn't among the lines."]}, "run_times": {"this_property": ["r²SCAN DFPT Γ-point phonons, permittivity and Born charges with their ground state (41 atoms, 36 k-points, further k-points of its own for the field's response): 4.9 min on 16 vCPUs (AMD EPYC).", "r²SCAN DFPT Raman tensors and χ⁽²⁾ with their ground state (41 atoms, 12 k-points, further k-points of its own for the field's response): 2.1 min on 16 vCPUs (AMD EPYC).", "Together these used 1.9 vCPU-hours."]}}